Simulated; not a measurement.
{"material": "A free film of polar orthorhombic (Pca2₁) ZrO2 with (011) faces, 8 layers of cations thick, at its crystal's own lattice, with 1 × (H2O taken up) on each face of the cell", "series": ["A free film of polar orthorhombic (Pca2₁) ZrO2 with (011) faces, 8 layers of cations thick, at its crystal's own lattice, with both faces ended alike. What changes is the ending.", "A free film of a compound in the phase polar orthorhombic (Pca2₁) with (011) faces, 8 layers of cations thick, at its crystal's own lattice, with 1 × (H2O taken up) on each face of the cell. What changes is the compound.", "A free film of ZrO2 with faces that come from the fluorite cube's {110}, 8 layers of cations thick, at its crystal's own lattice, with 1 × (H2O taken up) on each face of the cell. What changes is the phase and its face.", "A free film of polar orthorhombic (Pca2₁) ZrO2 with (011) faces, 8 layers of cations thick, at its crystal's own lattice, with n × (H2O taken up) on each face of the cell. What changes is the number n.", "A free film of polar orthorhombic (Pca2₁) ZrO2 with (011) faces, 8 layers of cations thick, at its crystal's own lattice, with 1 × (H2O taken up) on each face of the cell. What changes is what cancels the polarisation's bound charge."], "method": "Plane-wave PAW DFT in VASP 6.6.1, with static nuclei and a 600 eV cutoff, on a neutral periodic film of Zr16O34H4 with 14 Å of vacuum and a dipole correction. It was cut from the crystal's r²SCAN+rVV10 structure (indexed on a cell of 5.273, 5.062 and 5.085 Å at 90.0°, 90.0° and 90.0°), with a face of 5.273 × 7.175 Å at 90.0°. Energies are on a 2×1 k-mesh that is shifted off Γ. Levels are on a 2×2 one with Γ, which can miss a band's edge, and so are HSE06's energies, as differences from r²SCAN+rVV10's. One-shot HSE06 is HSE06's energy and levels on r²SCAN+rVV10's orbitals, without self-consistency. There is no vibrational energy, substrate or electrode. The learned potential PET-MAD, with an electrostatic term of ours, relaxed 935 arrangements of a face on 1 cut of the crystal, with the inside held, and then 48 whole films. It also relaxed 1 start made from the forms that like films take at another thickness or strain, in a smaller cell or in a like compound. With steps from PET-MAD, r²SCAN+rVV10 relaxed 5 structures, and this is the lowest that keeps the phase. The others ended +0.05, +0.06, +0.14 and -0.64 eV from it. No larger cell was searched, and no other phase unless this film or a like one fell into it. Every atom was free, with no symmetry. The other functionals' values are single points on that structure and on its crystal's. By our own marks, a film keeps its phase if at most a twentieth of its middle layers' bonds break, as few are new, and as vectors they lie within 0.35 Å of the crystal's on average. A bond that moves by over 1.2 Å counts as broken.", "known_errors": ["r²SCAN+rVV10's adsorption energies of water, with no vibrations, against 10 heats measured on oxides' powders: 39% off on average (our mark is 25%), and 10 are too large in size; the changes between them are 59% off (mark 50%), and 26 of 33 go the right way. This missed our marks.", "r²SCAN+rVV10's adsorption energies of water and ammonia, with no vibrations, against 6 from thermal desorption off single faces of TiO2 and MgO: 24% off on average (our mark is 25%), and 5 are too large in size; the changes between them are 40% off (mark 50%), and 6 of 6 go the right way. This met our marks.", "r²SCAN+rVV10's surface energies with water, against 7 measured on powders: 62% off on average (our mark is 25%), and 0 are too large in size; the changes between them are 92% off (mark 50%), and 13 of 17 go the right way. This missed our marks.", "The crystals' ionisation energies in HSE06, one-shot or self-consistent, against 9 from photoemission on oxides and GaN: 7% off on average (our mark is 10%), and 3 are too large in size; the changes between them are 71% off (mark 50%), and 24 of 27 go the right way. This missed our marks.", "A search with twice the effort, from another seed, found a lower form, by over 0.02 J/m², in 3 of 34 films with an ending or moved ions that keep their phase. The largest gain was 0.09 J/m², or 8% of their mean surface energy.", "The records give the forms so found, but a film with no such start may have missed as much.", "With hydrogen on the faces, the levels depend on which of several nearly tied arrangements is lowest. In 33 of our first 94 watered films with several forms, those within 0.1 eV of each other differed by over 0.5 eV in the vacuum's step, and by up to 1.9 eV, or 30% of an ionisation energy.", "In PBEsol, Quantum ESPRESSO's energies for each area differ from VASP's by 1.1% on average, in 82 of our bare films.", "On average over the 319 of our bare ZrO2 films that had both, one-shot HSE06 differs from self-consistent HSE06 by 0.2% in the energy for each area, +0.05 eV (+0.6%) in the ionisation energy and +0.12 eV (+2.4%) in the gap."], "doubts": ["Some of these results are doubtful; see the notes after them."], "thickness_at_the_crystal's_density_nm": 1.43, "r²SCAN+rVV10_phase": "Of the 81 bonds that its middle has as cut, it has broken 0, and it has made 1 new. As vectors they lie 0.19 Å from the crystal's. The coordination there is 6.4. So it keeps its phase. It is only metastable, as another film that was found lies 0.64 eV a cell (40 meV per cation) lower in r²SCAN+rVV10, at the same lattice. Of the 81 bonds that that one's middle has as cut, it has broken 9, and it has made 8 new. As vectors they lie 0.59 Å from the crystal's. The coordination there is 6.2. So it has left its phase, as it was cut. Of the compound's crystals that we calculated, each turned and strained to fit, the nearest to its middle is tetragonal (P4₂/nmc), with the atoms a root-mean-square 0.20 Å off, and the next is cubic P-43m (the rhombohedral R3m phase before any strain), at 0.28 Å. That is no close fit.", "energies": {"about": "The film's energy over that of its crystal and the gases, for the area of its two faces, so it's their mean. The cell takes up 2 H2O, as free molecules at 0 K.", "excess_energy_J_per_m2": {"r²SCAN+rVV10": 1.11, "r²SCAN": 0.917, "PBEsol": 0.844, "LDA": 0.928, "one-shot HSE06": 0.837, "spread_as_percent_of_the_main_value": 25}, "the_compound's_usual_phase": "monoclinic (P2₁/c)", "the_film's_energy_over_that_phase's_crystal_and_the_gases_meV_per_cation": {"r²SCAN+rVV10": 362.5, "r²SCAN": 320.7, "PBEsol": 301.4, "LDA": 314.1, "one-shot HSE06": 309.3}, "its_own_crystal's_part_of_that_meV_per_cation": {"r²SCAN+rVV10": 34.8, "r²SCAN": 50.0, "PBEsol": 52.3, "LDA": 40.1, "one-shot HSE06": 62.4}, "coverage": "2.64 × (H2O taken up) per nm²", "energy_of_the_change_from_the_bare_film_eV": {"for": "each (H2O taken up)", "r²SCAN+rVV10": -1.953, "r²SCAN": -1.825, "PBEsol": -1.722, "LDA": -2.063, "one-shot HSE06": -1.725, "methods_agree_on_the_sign": "yes"}}, "r²SCAN+rVV10_stress": {"about": "The film's stress beyond its crystal's, as the mean of its two faces. It's positive where a face would shrink, and x is along the cell's first axis.", "excess_stress_N_per_m": {"xx": -1.04, "yy": 0.28, "xy": -0.07}}, "r²SCAN+rVV10_polarisation": {"the_crystal's_bound_charge_by_formal_charges": "0.91 e on each face of the cell (39 μC/cm²), positive on the bottom", "cations'_mean_shift_against_the_anions_along_x_y_and_the_normal_A": {"in_the_crystal": [0.0, 0.205, -0.204], "in_the_film's_middle": [-0.003, 0.19, -0.059]}, "about_that_shift": "The film's is the crystal's, plus the mean change in each middle cation's offset from the centre of the 8 anions that are its nearest in the unstrained crystal.", "that_shift_in_the_middle_along_the_crystal's_as_percent_of_it": 61}, "levels_eV": {"the_top's_vacuum_over_the_bottom's": {"r²SCAN+rVV10": 1.92, "r²SCAN": 1.92, "PBEsol": 1.75, "LDA": 1.77}, "about_the_edges": "Against the vacuum beside each face. The film's own edges are its last filled and first empty levels, wherever in the film they lie. The crystal's edges are those of the bulk, placed by the mean potential at the middle layers' cations, so they leave out surface states and confinement.", "the_film's_own_edges": {"r²SCAN+rVV10": {"top": {"ionisation_energy": 7.29, "electron_affinity": 4.07}, "bottom": {"ionisation_energy": 5.37, "electron_affinity": 2.15}, "gap": 3.22}, "one-shot HSE06": {"top": {"ionisation_energy": 8.09, "electron_affinity": 3.63}, "bottom": {"ionisation_energy": 6.17, "electron_affinity": 1.7}, "gap": 4.46}}, "the_crystal's_edges": {"r²SCAN+rVV10": {"top": {"ionisation_energy": 7.85, "electron_affinity": 3.47}, "bottom": {"ionisation_energy": 5.93, "electron_affinity": 1.54}, "gap": 4.38}, "one-shot HSE06": {"top": {"ionisation_energy": 8.6, "electron_affinity": 2.99}, "bottom": {"ionisation_energy": 6.67, "electron_affinity": 1.07}, "gap": 5.61}}, "change_in_the_crystal's_ionisation_energy_from_the_bare_film_as_the_faces'_mean": {"r²SCAN+rVV10": 0.7, "one-shot HSE06": 0.7, "methods_agree_on_the_sign": "yes"}}, "r²SCAN+rVV10_structure": {"about": "Coordinations are Hoppe's effective ones, with their weighted bond lengths. An anion's charge is Bader's, with its hydrogens'. A face's anions are those down to 1.2 Å under its outer layer of cations.", "space_group_within_0.05_A": "P1", "its_cut_leaves_two_like_faces": false, "the_crystal": {"coordination": 6.8, "bond_A": 2.148, "bader_charge_e": 2.68, "anions": ["4 O on 3 cations at 2.12 Å, -1.33 e", "4 O on 4 cations at 2.19 Å, -1.35 e"]}, "layers_of_cations_from_the_top": {"coordination": [5.7, 6.3, 6.6, 6.3, 6.4, 6.3, 6.9, 5.8], "bond_A": [2.102, 2.137, 2.135, 2.127, 2.133, 2.125, 2.157, 2.1], "bader_charge_e": [2.66, 2.67, 2.68, 2.68, 2.68, 2.67, 2.68, 2.63]}, "spacings_between_them_A": [1.595, 1.93, 1.7, 1.895, 1.727, 1.993, 1.459], "their_changes_from_the_crystal's_percent": [-11.1, 7.6, -5.2, 5.6, -3.7, 11.1, -18.7], "each_face's_anions_and_any_foreign_ones_inside": {"top": ["1 O on 2 cations at 2.03 Å, -1.27 e", "3 O on 3 cations at 2.10 Å, -1.30 e", "1 OH on 1 cation at 1.96 Å, -0.62 e", "1 OH on 2 cations at 2.22 Å, -0.71 e"], "bottom": ["3 O on 3 cations at 2.12 Å, -1.31 e", "1 OH on 1 cation at 2.03 Å, -0.68 e", "1 OH on 2 cations at 2.20 Å, -0.72 e"]}, "cell_A": [[5.273, 0.0, 0.0], [0.0, 7.175, 0.0], [0.0, 0.0, 31.4]], "fractional_positions": {"H": "0.5457 0.1329 0.7775; 0.1577 0.9331 0.7174; 0.7019 0.7091 0.2738; 0.7874 0.9765 0.2225", "O": "0.5664 0.2373 0.7588; 0.3413 0.9516 0.7137; 0.2764 0.5003 0.6985; 0.8391 0.8919 0.6962; 0.7480 0.4661 0.6901; 0.1424 0.2150 0.6558; 0.6327 0.1517 0.6415; 0.2333 0.7503 0.6402; 0.7295 0.7082 0.6295; 0.3441 0.4698 0.5934; 0.8586 0.3973 0.5858; 0.2682 0.0023 0.5821; 0.7710 0.9669 0.5761; 0.1466 0.7222 0.5368; 0.6469 0.6595 0.5264; 0.2248 0.2493 0.5235; 0.7215 0.2170 0.5197; 0.3608 0.9680 0.4810; 0.8652 0.9131 0.4679; 0.2968 0.5002 0.4664; 0.7908 0.4674 0.4639; 0.1472 0.2209 0.4245; 0.6407 0.1554 0.4093; 0.2309 0.7511 0.4082; 0.7252 0.7177 0.4041; 0.8498 0.4115 0.3604; 0.3298 0.4701 0.3573; 0.2783 0.0085 0.3528; 0.7762 0.9639 0.3436; 0.1947 0.7335 0.3021; 0.6953 0.6299 0.2991; 0.2754 0.2415 0.2912; 0.7926 0.2400 0.2911; 0.8869 0.9003 0.2413", "Zr": "0.4700 0.2509 0.6987; 0.5339 0.7179 0.6871; 0.0253 0.4893 0.6457; 0.9580 0.9775 0.6386; 0.4641 0.7465 0.5811; 0.5242 0.2285 0.5802; 0.9760 0.4753 0.5272; 0.0243 0.9976 0.5259; 0.4823 0.2390 0.4671; 0.5370 0.7307 0.4653; 0.0331 0.4983 0.4153; 0.9721 0.9848 0.4072; 0.4755 0.7516 0.3522; 0.5494 0.2285 0.3432; 0.0433 0.4663 0.3074; 0.0376 0.0102 0.2952"}}, "notes_on_the_results": {"doubts": ["By formal charges, the crystal's polarisation and any moved ions leave over 11 μC/cm² on each face. So its energy and stress include those of the field and the changed polarisation throughout it, and aren't its faces' own.", "Any faces with which it leaves its phase are passed over, so its faces needn't be those that it has at other thicknesses.", "The bare film that its change counts from is only metastable, 0.37 J/m² over one that has left the phase, in r²SCAN+rVV10.", "No barrier towards the lower film was calculated, so this one may only rest on a shoulder on the way there."]}, "run_times": ["a crystal's r²SCAN+rVV10 relaxation in VASP, with steps from PET-MAD, 10 runs (12 to 24 atoms): 274 to 1,537 s each on 16 vCPUs (AMD EPYC, Intel Xeon).", "a search of the faces with the learned potential PET-MAD, 5 runs (48 to 54 atoms): 338 to 657 s each on 16 vCPUs (AMD EPYC, Intel Xeon).", "a film's r²SCAN+rVV10 relaxation in VASP, with steps from PET-MAD, 11 runs (48 to 54 atoms): 607 to 2,291 s each on 16 vCPUs (AMD EPYC, Intel Xeon).", "relaxations with the learned potential PET-MAD, 3 runs (48 to 54 atoms): 53 to 66 s each on 8 vCPUs (AMD EPYC, Intel Xeon).", "a film's single points in VASP, in r²SCAN+rVV10, r²SCAN, PBEsol and the LDA, with Bader's charges by critic2, 2 runs (48 to 54 atoms): 622 to 1,039 s each on 16 vCPUs (AMD EPYC, Intel Xeon).", "a film's one-shot HSE06 single point in VASP, after one in r²SCAN+rVV10, 2 runs (48 to 54 atoms): 748 to 1,131 s each on 16 vCPUs (AMD EPYC).", "a crystal's single points in VASP, in r²SCAN+rVV10, r²SCAN, PBEsol and the LDA, with Bader's charges by critic2 (12 atoms): 174 s on 8 vCPUs (AMD EPYC).", "a crystal's one-shot HSE06 single point in VASP, after one in r²SCAN+rVV10, 3 runs (12 atoms): 171 to 197 s each on 8 vCPUs (AMD EPYC).", "a crystal's single points in VASP, in r²SCAN+rVV10, r²SCAN, PBEsol and the LDA, with Bader's charges by critic2, 2 runs (12 atoms): 179 to 240 s each on 16 vCPUs (AMD EPYC).", "a film's HSE06 single point in VASP, after one in r²SCAN+rVV10 (48 atoms): 6,086 s on 32 vCPUs (AMD EPYC).", "a crystal's HSE06 single point in VASP, after one in r²SCAN+rVV10 (12 atoms): 850 s on 32 vCPUs (AMD EPYC).", "a crystal's r²SCAN+rVV10 relaxation in VASP, with steps from PET-MAD, 2 runs (12 atoms): 330 to 446 s each on 8 vCPUs (Intel Xeon).", "a molecule's r²SCAN+rVV10 relaxation in VASP, and its single points in the other functionals (3 atoms): 457 s on 16 vCPUs (AMD EPYC)."]}